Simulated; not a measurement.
{"property": "capture of carriers at a defect's level", "host": "Hf₀.₅Zr₀.₅O₂ in hafnia's polar orthorhombic form, with Hf and Zr in alternate (001) planes", "formula": "HfZrO4", "space_group": "Pc", "defect": "La on a site of Hf next to Ta on a site of Hf", "symbol": "La_Hf–Ta_Hf", "level": "(+2/+1)", "series": ["Capture at the levels of La_Hf–Ta_Hf in Hf₀.₅Zr₀.₅O₂ in hafnia's polar orthorhombic form, with Hf and Zr in alternate (001) planes", "Capture at the (+2/+1) level of La_Hf in Hf₀.₅Zr₀.₅O₂ in hafnia's polar orthorhombic form, with Hf and Zr in alternate (001) planes, alone and with a neighbouring defect", "Capture at the (+2/+1) level of Ta_Hf in Hf₀.₅Zr₀.₅O₂ in hafnia's polar orthorhombic form, with Hf and Zr in alternate (001) planes, alone and with a neighbouring defect"], "method": "Every value is calculated by DFT, and not measured, in our plane-wave PAW DFT code. Each is under its method's name: the screened hybrid HSE06; DD-r²SCAN, which is r²SCAN with a share of 1/ε∞ = 0.205 of unscreened exact exchange; the middle-range hybrid HISS; or plain r²SCAN, whose gap is too narrow. The cell has 144 sites, on r²SCAN's lattice, with one mean-value k-point and smooth cutoffs centred on 510 eV (HSE06 and HISS) and 540 eV (DD-r²SCAN and r²SCAN). Each charge's start came from a search of many sites, shapes and spins in r²SCAN and HSE06, on an earlier build. HSE06 relaxed those starts. To find two states that a downhill path joins, one charge's structure is then given the other charge and relaxed. Each method relaxed both states at those spins, and followed each along the line through the minima, with closed shells kept unpolarised. Lower electronic states were searched for at both minima's structures, and not at the other points. The points take a looser SCF tolerance than the default, which moved a test's energy by under 0.2 meV. Where the carrier leaves its orbital on the defect, the difference of the two curves is extended as a straight line. Levels have Kumagai and Oba's correction (Phys. Rev. B 89, 195205), and count from that method's own band edges. The ions beyond the cell are added, as a second vibration that a point charge displaces, to the relaxation energies, Huang–Rhys factors, light, barriers and cross-sections. Cross-sections follow Alkauskas, Yan and Van de Walle (Phys. Rev. B 90, 075202), on each method's anharmonic curves. All take HSE06's electron–phonon coupling with the bands within 26 meV of the edge, uncorrected for the cell's charge, and a point charge's Sommerfeld factor at HSE06's harmonic mean mass. That analysis is by our own code. There is no spin–orbit coupling, dispersion term, vibrational entropy or narrowing of the gap by vibrations.", "lab_check": {"result": "This kind missed most of the marks that were set before it was compared with measurements. Only its levels passed. The figures are HSE06's, mostly for Si, Ge and GaN, and no gate oxide or silicon nitride was checked.", "levels": "Passed in HSE06 and DD-r²SCAN, and missed in the other two. 55 of 57 were found, and missed by 0.13 eV on average (10% of the gap), and by up to 0.67. DD-r²SCAN's missed by 0.13, HISS's by 0.18 and r²SCAN's by 0.28. Differences within a host missed by 0.14 eV, which is 90% of their mean size, though those over 0.2 eV had the right sign in 93% of pairs. The only three in oxides (Ga₂O₃ and ZnO) were all about 0.4 eV too shallow (34 to 71% of their depth). HSE06's gaps of GaN and AlN are 8% too narrow, and the other hybrids' 5 to 16% too wide. Oxides' gaps may be further off.", "relaxation_energies": "Missed. 20 were too large by 0.17 eV on average (53% of the measured mean), as an offset and not a factor, and the other hybrids' were larger still. In GaN about 0.07 eV of that comes from how the measured ones are defined. Changes within a host were good to 28%, and those over 0.1 eV had the right sign in 96% of pairs. Ten phonon energies were 37% too low, largely as they leave out the ions beyond the cell.", "light": "Missed. All 16 energies were too low, by 0.45 eV on average (17%; DD-r²SCAN's missed by 12% and HISS's by 11%) and by up to 1.3 in ZnO, though changes over 0.2 eV within a host all had the right sign. Ten widths in GaN were within 11% on average, but their order was unreliable.", "cross_sections": "Missed badly. 30 of 44 got a value. The 16 that release under three times their relaxation energy were off by a median factor of 10, and by up to 10⁵. The other 14 were off by a median factor of about 6,000, and by up to 10¹⁰ or more, nearly all too low, as were all 7 at attractive centres.", "barriers": "Missed. The cross-sections' own had a value for only 11, which missed by 0.02 eV on average, or as much as their size. Of the 16 classical barriers on the curves, 8 were under 0.1 eV, and the rest were 0.12 to 2.3 eV. So a high barrier or a small cross-section here doesn't show that the real capture is slow."}, "known_error": "A random sample, of 69 levels of 25 defects, was repeated in HSE06 in a cell about twice as large, at one k-point. In gaps over 2 eV the levels moved by 0.3% of the gap on average, the relaxation energies by 1.5% of their mean and the barriers by 5% of theirs. In narrower gaps those were 1.3%, 7% and 27%, the last mostly in a few cases. Cross-sections typically moved under twofold, but at worst by over 10⁵ (in Ge). By the later, fuller set of those repeats, about one in nine distances between the minima, and one in seven Huang–Rhys factors, moved by 10% or more. Searching 26 crossings in all coordinates changed their barriers by about 20% of their mean, and lowered 5 by over 0.1 eV. In a small cell, VASP's HSE06 repeated 172 sums of the two relaxation energies to 0.3% of their mean in the wider gaps, and to 0.5% in the narrower. In one more it ended in another electronic state, and was 55% higher. A barrier that rests on an extended curve is rough. Searching 61 defects again, with three times the random moves, found a lower state at 7 of their 183 stable charges (4%).", "definitions": "Q is the mass-weighted distance along the straight line from the higher charge's minimum (x = 0) to the lower's (x = 1). A charge's relaxation energy is its energy at the other's structure above its own minimum. Its phonon energy is from the cell's curvature along Q about that minimum, and its Huang–Rhys factor counts the phonons in its relaxation. A barrier on the curves is the least classical energy at which the two states meet, with the carrier at its band's edge. Tunnelling or a crossing off the line can make a real activation energy far lower, and a repulsive centre's field adds to it. Marcus's is (released − λ)²/4λ, for the mean relaxation energy λ, where the two are within twofold. A capture is inverted if it releases more than the final charge's relaxation energy. Light's energies are vertical ones, between the level and that band's edge. They're given where they lie in the gap and both charges keep the carrier on the defect, and don't show that it glows. A width is at half height, for a Gaussian. It takes one vibration along the line for all those in the cell, and so is narrower than they would give wherever soft and stiff ones both take part. A cross-section is for direct capture by many phonons alone, into one final structure, and is the coefficient over √(3kT/m), with the density-of-states mass. It leaves out capture through excited or hydrogen-like states, other vibrations, Auger capture and light, so a real one can be far larger. The carrier is taken to be in its band, though many oxides trap holes by themselves. A host's atom between the sites, with an empty site beside it, has sometimes just swung aside by about 1 Å, with its bonds whole. A small v is a vacancy.", "notes_with_values_in_HSE06_unless_they_name_another_method": ["In this host HSE06 traps a hole with no defect, about 0.35 eV from its band's edge. So a defect binds one only by as much as its level is deeper than that.", "Some of these results are doubtful; see the notes after them."], "band_gap_eV": {"HSE06": 5.62, "DD-r²SCAN": 6.33, "HISS": 6.49, "r²SCAN": 4.47}, "level_above_valence_band_eV": {"HSE06": 0.48, "DD-r²SCAN": 0.85, "HISS": 0.92, "r²SCAN": -0.11}, "distance_between_the_minima_u½Å": {"HSE06": 3.01, "DD-r²SCAN": 3.03, "HISS": 3.08, "r²SCAN": 2.62}, "longest_move_of_an_atom_Å": {"HSE06": 0.23, "DD-r²SCAN": 0.24, "HISS": 0.25, "r²SCAN": 0.21}, "part_of_each_relaxation_energy_from_ions_beyond_the_cell_eV": 0.29, "states": [{"charge": 2, "net_spin_μB": 2, "structure_in_HSE06": "One La lies on a 7-fold site of Hf, with 8 O at 2.29 to 3.04 Å. One Ta lies on a 7-fold site of Hf, with 7 O at 1.93 to 2.19 Å. Those two atoms are 3.63 Å apart.", "relaxation_is_a_rough_one_from_an_extended_curve_in": "HSE06, DD-r²SCAN and r²SCAN", "relaxation_energy_eV": {"HSE06": 1.08, "DD-r²SCAN": 1.18, "HISS": 1.31, "r²SCAN": 0.68}, "phonon_energy_meV": {"HSE06": 31, "DD-r²SCAN": 31, "HISS": 33, "r²SCAN": 25}, "Huang_Rhys_factor": {"HSE06": 29.0, "DD-r²SCAN": 32.0, "HISS": 34.0, "r²SCAN": 19.0}}, {"charge": 1, "net_spin_μB": 1, "structure_in_HSE06": "One La lies on a 7-fold site of Hf, with 8 O at 2.22 to 3.04 Å. One Ta lies on a 7-fold site of Hf, with 7 O at 1.94 to 2.19 Å. Those two atoms are 3.62 Å apart.", "relaxation_energy_eV": {"HSE06": 1.46, "DD-r²SCAN": 1.59, "HISS": 1.72, "r²SCAN": 0.93}, "phonon_energy_meV": {"HSE06": 33, "DD-r²SCAN": 34, "HISS": 35, "r²SCAN": 32}, "Huang_Rhys_factor": {"HSE06": 39.0, "DD-r²SCAN": 42.0, "HISS": 45.0, "r²SCAN": 23.0}}], "electron_capture": {"reaction": "La_Hf–Ta_Hf(+2) + e⁻ → La_Hf–Ta_Hf(+1)", "centre": "attractive", "energy_released_eV": {"HSE06": 5.14, "DD-r²SCAN": 5.48, "HISS": 5.58, "r²SCAN": 4.58}, "barrier_rests_on_an_extended_curve_in": "HSE06, DD-r²SCAN, HISS and r²SCAN", "barrier_on_the_curves_eV": {"r²SCAN": "over 2.5"}, "Marcus's_barrier_eV": {"HSE06": "over 2.5", "DD-r²SCAN": "over 2.5", "HISS": "over 2.5", "r²SCAN": "over 2.5"}, "emitted_light_eV": {"HSE06": 3.68, "DD-r²SCAN": 3.89, "HISS": 3.86, "r²SCAN": 3.65}, "its_width_at_0_K_eV": {"DD-r²SCAN": 0.63, "HISS": 0.67, "r²SCAN": 0.43}, "no_cross_section": "No usable electron–phonon coupling was obtained."}, "hole_capture": {"reaction": "La_Hf–Ta_Hf(+1) + h⁺ → La_Hf–Ta_Hf(+2)", "centre": "repulsive", "energy_released_eV": {"HSE06": 0.48, "DD-r²SCAN": 0.85, "HISS": 0.92, "r²SCAN": -0.11}, "barrier_rests_on_an_extended_curve_in": "DD-r²SCAN and r²SCAN", "barrier_on_the_curves_eV": {"DD-r²SCAN": 0.03, "HISS": 0.04}, "Marcus's_barrier_eV": {"HSE06": 0.12, "DD-r²SCAN": 0.05, "HISS": 0.06, "r²SCAN": 0.26}, "absorbed_light_that_frees_the_carrier_eV": {"HSE06": 1.94, "DD-r²SCAN": 2.44, "HISS": 2.63, "r²SCAN": 0.81}, "no_cross_section": "No usable electron–phonon coupling was obtained."}, "agreement_between_methods": {"the_level_lies": {"in the gap's lower half": "HSE06, DD-r²SCAN and HISS", "outside the gap": "r²SCAN"}, "the_lower_barrier_on_the_curves_is": {"the hole's": "HSE06, DD-r²SCAN, HISS and r²SCAN"}, "the_electron's_capture_is": {"inverted": "HSE06, DD-r²SCAN, HISS and r²SCAN"}, "the_hole's_capture_is": {"not inverted": "HSE06, DD-r²SCAN, HISS and r²SCAN"}, "range_of_λ_among_the_hybrids_as_percent_of_its_mean": 18}, "atoms_in_HSE06": {"orbital_that_takes_the_carrier": "By Löwdin's projections at x = 0.5 and one k-point, which can make like atoms differ, it has 42% on O9 (mostly p), 29% on O14 (mostly p) and 6% on La1 (mostly d), and 8% on the half of the atoms that is furthest from the defect.", "bonds_and_near_distances_that_change_most_Å_from_+2_to_+1": ["O9–O14 2.09 → 2.42", "Zr2–O14 2.215 → 2.078", "O9–La1 2.319 → 2.217", "O15–Zr1 2.158 → 2.255", "Zr1–O9 2.112 → 2.018", "Hf1–O16 2.051 → 2.124", "O9–Hf1 2.115 → 2.062"], "columns": "atom | place at x = 0, in Å from the defect's middle | move to x = 1, in Å | moments at x = 0 and 1, in μB | Bader charges likewise", "nearest_atoms": ["La1 | -1.35 1.22 0.01 | 0.00 -0.03 0.01 | 0.07 0.02 | 2.21 2.19", "Ta1 | 1.35 -1.22 -0.01 | 0.00 -0.01 0.00 | 0.00 0.00 | 3.12 3.11", "O1 | 0.51 -2.85 -0.62 | 0.00 -0.01 0.01 | 0.00 0.00 | -1.32 -1.32", "O2 | 0.08 -0.31 1.27 | 0.03 -0.03 0.02 | 0.01 0.00 | -1.33 -1.34", "O3 | 2.40 0.08 -1.23 | 0.00 0.00 0.00 | 0.00 0.00 | -1.34 -1.35", "O4 | 3.05 -2.20 -0.66 | 0.00 -0.01 0.00 | 0.00 0.00 | -1.35 -1.35", "O5 | -0.06 -0.37 -1.29 | 0.01 -0.02 -0.01 | 0.00 0.00 | -1.35 -1.36", "O6 | 1.84 -2.24 1.74 | 0.01 -0.01 0.00 | 0.00 0.00 | -1.34 -1.34", "O7 | 2.60 0.07 1.25 | 0.01 -0.01 0.00 | 0.00 0.00 | -1.37 -1.37", "O8 | -2.75 0.01 1.35 | -0.01 -0.02 0.02 | 0.01 0.01 | -1.36 -1.36", "O9 | -2.20 3.23 -0.75 | -0.04 -0.21 -0.08 | 0.50 0.00 | -1.04 -1.36", "O10 | -0.69 2.16 2.06 | 0.01 -0.01 0.02 | 0.00 0.00 | -1.35 -1.35", "O11 | -2.96 0.03 -1.33 | -0.02 -0.03 0.01 | 0.00 0.00 | -1.38 -1.37", "O12 | 0.79 2.21 -0.79 | 0.01 0.00 0.00 | 0.35 0.39 | -1.15 -1.12", "Hf1 | -4.05 3.84 0.08 | 0.11 0.03 -0.10 | 0.00 0.00 | 2.78 2.78", "Zr1 | -1.58 3.87 -2.67 | -0.07 -0.02 0.09 | 0.00 0.00 | 2.72 2.73", "O13 | 3.01 2.73 -0.74 | -0.01 0.00 0.00 | 0.54 0.51 | -1.03 -1.06", "O14 | -2.86 5.16 -1.23 | -0.03 0.15 -0.05 | 0.37 0.00 | -1.15 -1.38", "O15 | -0.03 4.80 -3.84 | 0.00 0.01 0.02 | 0.00 0.00 | -1.39 -1.39", "O16 | -5.34 4.84 1.32 | 0.03 -0.02 -0.03 | 0.00 0.00 | -1.38 -1.39", "Zr2 | -4.30 6.20 -2.55 | 0.03 0.00 0.00 | 0.02 0.00 | 2.74 2.74"]}, "curves_in_HSE06": {"columns": "x | Q in u½Å | the cell's energy in eV above its own minimum, of La_Hf–Ta_Hf(+2) | of La_Hf–Ta_Hf(+1). Brackets mark a point that the curve leaves out, as one charge's electrons are changing their state there or before it, and a dash one that wasn't obtained.", "points": ["-1.43 | -4.31 | 2.612 | (3.783)", "-1.08 | -3.25 | 1.418 | (2.590)", "-0.73 | -2.21 | 0.620 | (1.794)", "-0.39 | -1.17 | 0.163 | (1.339)", "0.00 | 0.00 | 0.000 | (1.170)", "0.25 | 0.75 | 0.060 | 0.696", "0.50 | 1.50 | 0.226 | 0.306", "0.75 | 2.26 | 0.462 | 0.076", "1.00 | 3.01 | (0.671) | 0.000", "1.34 | 4.03 | (0.812) | 0.137", "1.71 | 5.15 | (1.260) | 0.597", "2.09 | 6.29 | – | 1.399", "2.49 | 7.50 | – | 2.599"]}, "host_crystal": {"primitive_cell_Å": ["0.0000 5.0511 0.0000", "-0.0077 0.0000 5.0781", "5.2654 0.0000 -0.0080"], "supercell_matrix": [[-2, 1, -1], [1, -2, -1], [-1, -2, 1]], "nearest_image_Å": 12.5, "means_over_directions_in_r²SCAN": {"optical_permittivity": 4.88, "static_permittivity": 23.6, "mean_longitudinal_optical_phonon_meV": 83}, "masses_of_one_band_and_valley_in_HSE06": {"electron": {"density_of_states": 1.8, "harmonic_mean": 1.8}, "hole": {"density_of_states": 2.5, "harmonic_mean": 1.7}}}, "notes_on_the_results": {"notes_with_values_in_HSE06_unless_they_name_another_method": ["The search for starts, in HSE06 or r²SCAN, met a state well under its own lowest La_Hf–Ta_Hf(+2), at this charge or another, in which the host had rearranged further or another defect had formed. That state wasn't taken as a start.", "This La_Hf–Ta_Hf(+1) lies 0.05 eV above the lowest that was found at that charge. The level between the two charges' lowest states is at 0.43 eV from the valence band's edge.", "The search for starts, in HSE06 or r²SCAN, met a state well under its own lowest La_Hf–Ta_Hf(+1), at this charge or another, in which the host had rearranged further or another defect had formed. That state wasn't taken as a start.", "In the search for starts this pair at +2 lay above its separated parts at every Fermi level, so there it isn't bound, and would last only while they can't move.", "In HSE06 the carrier changes its orbital on the defect between the minima. The curves keep to one orbital, so barriers beyond that change are less sure.", "In r²SCAN the level lies outside the gap, so one of the two charges would give up its carrier to a band.", "With no defect, this host traps two holes in HSE06 as an O–O bond, and this level is little deeper than that, if at all. "]}, "run_times": ["HSE06 relaxation and search for lower electronic states in our DFT code, 3 runs (144 atoms): 32 to 41 s each on one H100.", "HSE06 in our DFT code: both charges' relaxations, the points of both curves, and the searches for lower electronic states (144 atoms): 279 s on one H100.", "HSE06 relaxation of the perfect supercell, and band edges in the primitive cell, in our DFT code (144 atoms): 24 s on one H200.", "HSE06 electron–phonon couplings with the band edges in our DFT code (144 atoms): 108 s on one H100.", "DD-r²SCAN in our DFT code: both charges' relaxations, the points of both curves, and the searches for lower electronic states (144 atoms): 353 s on one H100.", "DD-r²SCAN relaxation of the perfect supercell, and band edges in the primitive cell, in our DFT code (144 atoms): 24 s on one H200.", "HISS in our DFT code: both charges' relaxations, the points of both curves, and the searches for lower electronic states (144 atoms): 487 s on one H100.", "HISS relaxation of the perfect supercell, and band edges in the primitive cell, in our DFT code (144 atoms): 34 s on one H200.", "r²SCAN in our DFT code: both charges' relaxations, the points of both curves, and the searches for lower electronic states (144 atoms): 1,452 s on 32 vCPUs (AMD EPYC 9755).", "r²SCAN relaxation of the perfect supercell, and band edges in the primitive cell, in our DFT code (144 atoms): 17 s on 32 vCPUs (AMD EPYC)."]}